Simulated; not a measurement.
{"series": "Films of NiZnSb (space group F-43m) with diffuse faces", "what_changes": "the face and the current's direction", "about": "These values are gathered from the members' own records, and the series may have further members that aren't given here. A pair of members is compared in the methods that have both. The methods disagree on it if two put it in opposite orders, each by more than any stated margin, and it's otherwise too close to tell if one is within that margin. Signs are counted likewise. A percentage is null where the mean size is within the margin. Agreement between methods doesn't show that they're right.", "quantities": [{"quantity": "the resistivity at 10 nm and 295 K, in µΩ cm", "methods_and_checks": ["Plane-wave PAW DFT, on perfect crystals, each at its functional's own 0 K lattice. Each film or square line is a flawless single crystal at 295 K, with the bulk's bands, and with walls that are assumed to scatter every electron diffusely. Grain boundaries, liners, surface states and confinement are left out, so the narrowest widths only show that model's limit. It's solved in the relaxation-time approximation, in which each state takes the transport time of the nearest patch of the Fermi surface in the bulk's full Boltzmann solution for scattering by phonons. A mean is over 192 evenly spread orientations, as for long grains in series. This model passed its lab check on elemental metals' films. With diffuse faces the main method differed from 16 measured rises in resistivity of thin single-crystal films, of 6 elemental metals and nearly all from one laboratory, by 39% on average (12 too low), where our limit for passing is 50%, and gave about half of the one magnet's. It differed from 12 less certain values by a factor of 1.5 on average. An earlier study of this model missed a stricter limit on more films. Lines are unchecked. No compound has a firm check. The indices count a conventional cell whose a, b and c are 5.88, 5.88 and 5.88 Å."], "members": [{"member": "(001), with the current along [110]", "r²SCAN": 12.3, "PBEsol": 12.2, "RPBE": 15.2, "r²SCAN with spin–orbit coupling": 12.6}, {"member": "(001), with the current at right angles to [110]", "r²SCAN": 12.3, "PBEsol": 12.2, "RPBE": 15.2, "r²SCAN with spin–orbit coupling": 12.6}, {"member": "(110), with the current along [1-10]", "r²SCAN": 11.8, "PBEsol": 11.8, "RPBE": 14.9, "r²SCAN with spin–orbit coupling": 12.2}, {"member": "(110), with the current at right angles to [1-10]", "r²SCAN": 11.5, "PBEsol": 11.5, "RPBE": 14.6, "r²SCAN with spin–orbit coupling": 11.8}, {"member": "(111), with the current along [10-1]", "r²SCAN": 13.4, "PBEsol": 13.2, "RPBE": 16.0, "r²SCAN with spin–orbit coupling": 13.9}, {"member": "(111), with the current at right angles to [10-1]", "r²SCAN": 13.4, "PBEsol": 13.2, "RPBE": 16.0, "r²SCAN with spin–orbit coupling": 13.9}], "agreement": {"margin": 0.1, "all methods": {"on_each_member's_sign": {"agree": 6, "disagree": 0}, "on_each_pair's_order": {"agree": 13, "disagree": 0, "too_close_to_tell": 2}}, "PBEsol against r²SCAN": {"on_each_member's_sign": {"agree": 6, "disagree": 0}, "on_each_pair's_order": {"agree": 13, "disagree": 0, "too_close_to_tell": 2}, "mean_difference": -0.1, "mean_absolute_difference_as_percent_of_the_mean_size": 0.8, "mean_absolute_difference_in_changes_between_members_as_percent_of_their_mean_size": 11.2}, "RPBE against r²SCAN": {"on_each_member's_sign": {"agree": 6, "disagree": 0}, "on_each_pair's_order": {"agree": 13, "disagree": 0, "too_close_to_tell": 2}, "mean_difference": 2.87, "mean_absolute_difference_as_percent_of_the_mean_size": 23.0, "mean_absolute_difference_in_changes_between_members_as_percent_of_their_mean_size": 28.0}, "r²SCAN with spin–orbit coupling against r²SCAN": {"on_each_member's_sign": {"agree": 6, "disagree": 0}, "on_each_pair's_order": {"agree": 13, "disagree": 0, "too_close_to_tell": 2}, "mean_difference": 0.383, "mean_absolute_difference_as_percent_of_the_mean_size": 3.1, "mean_absolute_difference_in_changes_between_members_as_percent_of_their_mean_size": 11.9}}}]}